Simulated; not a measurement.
{"material": "amorphous Sb₁₉Te₄₂Se₃₉", "family": "infrared chalcogenide glasses", "design": {"base": "Te", "second": "Sb", "second_percent": 19, "third": "Se", "third_percent": 39, "fourth": null, "fourth_percent": 0}, "nominal_atomic_percent": {"Sb": 19.0, "Se": 39.0, "Te": 42.0}, "method": "One cell of this glass, which learned potentials quenched from the melt and DFT then relaxed. One cell's values scatter about the glass's. The melts were cooled under a load, which was chosen to bring six trial glasses near their measured densities. So fast a quench leaves more disorder than a real glass has, and the composition may really crystallise or unmix. VASP then calculated the cells in r²SCAN+rVV10 at one k-point, without spin. A cell counts as relaxed if no force is over 0.15 eV/Å. A learned potential proposes how the ions follow a strain or a field, and directions in which it slides are pinned. That can leave one cell's modulus a fifth too high. The moduli are Voigt's averages, an upper bound. Neighbours are counted within 0.4 Å of the sum of their covalent radii but not across four-membered rings, and their means are over the atoms. The mean bond length averages each kind of bond's median. The formation energy is from the elements' crystals and molecules, whose runs had their own cutoff and k-meshes, with no correction. The electrons' responses are plain r²SCAN's. The spectrum is of independent electrons on a finer mesh, with the empty bands raised by HSE06's shift. Tauc's line is fitted where α is 100,000 to 400,000 per cm. The index is at 1550 nm, from that spectrum alone. The index leaves out the defects' absorption, below the Tauc gap or under 0.25 eV in r²SCAN. A nearly gapless cell's index can be a fifth from the others'.", "check_against_measurements": {"summary": "Against measurements on chalcogenide films and glasses, this method's mean error, and its root-mean-square error in a change, were: density 3% low and 4% (32 cases, and 1 with no value); Young's modulus 14% low and 20% (32 cases); index 7% high and 11% (18 cases); dielectric constant κ 4% high and 24% (8 cases, and 2 with no value); Tauc gap 22% low and 29% (27 cases). Over amorphous materials of all sorts, they were 1% high and 2% for 50 bond lengths, and 1% high and 13% for 53 coordination numbers. Between like materials the Tauc gap did no better than predicting no change. There were too few cases to judge dielectric constant κ. No formation energy or thermal conductivity was compared.", "properties": {"density": {"bar": "met", "least_change_taken_as_resolved": "10%"}, "Young's modulus": {"bar": "missed, with an error in a change of 20%, against a bar of 13% and 44% for predicting no change", "least_change_taken_as_resolved": "22%"}, "refractive index": {"bar": "missed, with an error in a change of 11%, against a bar of 3.5% and 22% for predicting no change", "least_change_taken_as_resolved": "13%"}, "mean bond length": {"bar": "missed, with an error in a change of 2.7% among films, against a bar of 2% and 22% for predicting no change", "least_change_taken_as_resolved": "4%"}, "mean coordination number": {"bar": "missed, with an error in a change of 13% (15% among films), against a bar of 10% and 69% for predicting no change", "least_change_taken_as_resolved": "17%"}}, "failed": {"Tauc gap, between like materials": "an error in a change of 29%, against a bar of 9% and 24% for predicting no change"}}, "atoms_in_the_cell": {"Sb": 18, "Se": 38, "Te": 41}, "density_g_per_cm3": 5.315, "youngs_modulus_gpa": 16.618, "mean_coordination": 2.392, "mean_bond_length_angstrom": 2.69, "formation_energy_ev_per_atom": -0.015, "bulk_modulus_gpa": 15.291, "shear_modulus_gpa": 6.3, "failures": [], "structure_from_the_learned_potential": {"cubic_cell_side_angstrom": 14.581, "positions_angstrom": {"Sb": [[9.347, 0.417, 13.234], [4.998, 10.265, 9.565], [6.16, 2.283, 6.388], [8.915, 9.712, 2.362], [10.358, 6.457, 7.349], [2.155, 10.031, 3.957], [4.554, 7.698, 5.838], [5.296, 8.632, 1.56], [1.996, 0.557, 3.557], [12.879, 6.824, 13.843], [2.341, 4.28, 4.637], [8.771, 6.733, 14.497], [10.478, 13.273, 5.531], [10.499, 0.234, 9.351], [8.561, 4.958, 4.642], [3.202, 6.97, 9.55], [7.553, 12.465, 10.969], [4.673, 12.93, 5.1]], "Se": [[8.519, 7.352, 5.794], [0.42, 2.545, 8.983], [7.993, 12.805, 13.602], [4.98, 0.953, 4.454], [0.578, 9.752, 1.185], [1.556, 3.781, 11.998], [14.202, 14.097, 2.911], [10.148, 7.334, 2.182], [7.592, 12.714, 4.675], [3.16, 7.656, 3.34], [0.949, 2.189, 5.238], [10.72, 12.321, 9.943], [3.961, 2.845, 7.656], [5.993, 4.442, 4.925], [9.01, 0.015, 7.243], [12.751, 12.434, 6.692], [6.692, 8.915, 3.686], [10.639, 7.466, 12.784], [1.958, 13.151, 5.283], [10.924, 9.43, 7.606], [4.95, 0.21, 1.177], [1.632, 2.705, 1.113], [9.079, 6.751, 9.597], [2.549, 6.387, 7.075], [7.717, 9.314, 0.061], [3.643, 10.105, 6.189], [5.541, 7.862, 8.647], [12.373, 4.785, 0.846], [6.566, 10.016, 11.601], [9.455, 3.967, 6.881], [3.411, 3.678, 2.339], [6.163, 6.114, 1.573], [1.861, 9.402, 9.413], [8.367, 0.851, 10.741], [11.087, 11.546, 1.031], [1.388, 7.564, 12.836], [12.858, 7.906, 10.042], [7.438, 2.232, 13.569]], "Te": [[9.358, 9.328, 9.666], [12.823, 1.396, 1.87], [0.022, 12.093, 0.185], [5.187, 5.158, 13.971], [3.853, 8.42, 12.599], [10.227, 3.771, 14.456], [12.267, 8.83, 4.895], [6.843, 6.109, 12.015], [13.505, 10.905, 12.505], [2.772, 0.621, 14.339], [0.005, 6.088, 10.562], [10.805, 11.787, 13.038], [13.164, 11.416, 4.368], [10.081, 13.933, 1.852], [5.131, 4.203, 9.575], [14.136, 9.428, 8.361], [4.289, 12.481, 13.643], [6.584, 2.16, 1.387], [12.785, 8.559, 1.497], [1.519, 5.26, 14.104], [13.882, 0.413, 7.933], [11.366, 3.894, 11.774], [6.896, 11.664, 7.978], [14.134, 0.662, 13.815], [13.722, 13.012, 10.311], [9.094, 1.929, 3.363], [13.055, 4.202, 9.005], [0.056, 5.668, 3.514], [14.547, 7.629, 6.026], [11.637, 1.95, 4.568], [12.475, 4.647, 5.01], [1.748, 13.889, 11.006], [5.06, 13.846, 8.033], [5.127, 13.925, 11.386], [2.61, 10.962, 12.005], [2.165, 13.776, 8.15], [3.92, 2.752, 11.618], [12.461, 1.34, 11.686], [9.272, 10.702, 5.796], [3.901, 11.677, 2.408], [7.511, 12.715, 2.126]]}}, "structure_relaxed_by_dft": {"cubic_cell_side_angstrom": 14.822, "positions_angstrom": {"Sb": [[9.658, 0.325, 13.576], [4.94, 10.287, 9.955], [6.21, 2.214, 6.579], [9.165, 9.879, 2.536], [10.457, 6.564, 7.568], [2.252, 10.205, 3.847], [4.608, 7.998, 5.893], [5.504, 8.755, 1.725], [1.934, 0.557, 3.474], [13.148, 7.113, 14.002], [2.262, 4.225, 4.783], [9.001, 7.011, 0.027], [10.613, 13.428, 5.774], [10.726, 0.247, 9.554], [8.625, 5.013, 4.786], [3.16, 6.975, 9.531], [7.726, 12.706, 11.251], [4.796, 13.193, 5.116]], "Se": [[8.659, 7.396, 5.931], [0.352, 2.36, 8.903], [8.228, 12.959, 13.891], [5.04, 0.989, 4.589], [0.796, 9.847, 0.912], [1.596, 3.804, 12.251], [14.394, 14.333, 2.884], [10.338, 7.458, 2.2], [7.822, 13.059, 4.864], [3.334, 7.777, 3.446], [0.879, 2.099, 5.239], [11.013, 12.554, 10.027], [3.96, 2.693, 7.849], [6.079, 4.452, 5.246], [9.16, 14.757, 7.516], [12.899, 12.427, 6.916], [6.886, 9.172, 3.846], [10.85, 7.7, 13.068], [2.031, 13.299, 5.14], [10.889, 9.614, 7.917], [5.07, 0.271, 1.199], [1.707, 2.919, 1.175], [9.089, 6.796, 9.79], [2.631, 6.529, 7.05], [7.906, 9.561, 0.261], [3.513, 10.319, 6.23], [5.55, 7.937, 8.873], [12.786, 5.049, 0.778], [6.557, 10.414, 12.001], [9.749, 4.033, 6.938], [3.44, 3.818, 2.49], [6.502, 6.201, 1.83], [1.838, 9.434, 9.583], [8.679, 0.852, 11.086], [11.311, 11.723, 1.065], [1.561, 7.618, 12.727], [13.106, 7.934, 9.901], [7.819, 2.255, 13.976]], "Te": [[9.206, 9.39, 9.859], [13.17, 1.41, 1.683], [0.129, 12.258, 0.167], [5.494, 5.041, 14.583], [3.824, 8.772, 13.078], [10.598, 3.974, 14.813], [12.412, 8.952, 5.096], [5.83, 6.848, 12.57], [13.758, 11.207, 12.696], [2.887, 0.847, 14.636], [14.652, 5.996, 10.435], [10.986, 11.912, 13.347], [13.38, 11.489, 4.555], [10.331, 14.1, 1.914], [4.969, 4.182, 9.666], [14.502, 9.438, 8.295], [4.243, 13.076, 13.51], [6.805, 2.144, 1.471], [13.325, 8.748, 1.486], [1.618, 5.443, 14.189], [14.009, 0.171, 7.796], [11.579, 3.859, 12.153], [6.82, 11.586, 8.294], [14.551, 0.628, 13.991], [13.722, 13.161, 10.427], [9.349, 1.958, 3.387], [13.186, 3.963, 9.103], [14.793, 5.572, 3.561], [14.763, 7.617, 5.911], [11.961, 2.002, 4.441], [12.607, 4.662, 5.079], [1.605, 14.449, 10.851], [5.014, 13.8, 7.968], [5.639, 14.58, 11.703], [2.505, 11.955, 11.653], [1.977, 13.983, 7.927], [3.99, 2.865, 11.944], [12.707, 1.312, 11.995], [9.374, 10.912, 6.039], [3.991, 11.655, 2.204], [7.763, 12.949, 2.296]]}}, "run_times": ["melt and quench on a learned NEP in LAMMPS, and an anneal on PET-MAD-S 1.6, 6 runs (97 to 103 atoms): 653 to 1,176 s each on 4 vCPUs (AMD EPYC, Intel Xeon).", "r²SCAN+rVV10 relaxation in VASP, 6 runs (97 to 103 atoms): 767 to 2,526 s each on 16 vCPUs (AMD EPYC).", "r²SCAN response to a field in VASP, with no result, 3 runs: 110 to 139 s each on 16 vCPUs (AMD EPYC).", "r²SCAN+rVV10 elastic constants in VASP, 6 runs (97 to 103 atoms): 1,019 to 1,928 s each on 16 vCPUs (AMD EPYC, Intel Xeon).", "HSE06 levels in VASP, 4 runs (97 to 103 atoms): 223 to 325 s each on 16 vCPUs (AMD EPYC, Intel Xeon).", "r²SCAN optical spectrum in VASP, 4 runs (97 to 103 atoms): 549 to 989 s each on 16 vCPUs (AMD EPYC, Intel Xeon).", "r²SCAN response to a field in VASP (103 atoms): 3,293 s on 16 vCPUs (AMD EPYC).", "r²SCAN+rVV10 force constants in VASP (103 atoms): 658 s on 16 vCPUs (AMD EPYC)."]}